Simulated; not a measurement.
{"formula": "MgHgZn2Se4", "space_group": "I-42m", "property": "spin–orbit splittings at the band edges", "method": {"name": "r²SCAN with spin–orbit coupling", "program": "dft", "known_error": "In our tests on 11 semiconductors with no atom heavier than tellurium, r²SCAN's split-off energies were typically 5% under the measured ones (in Carrier and Wei, arXiv:cond-mat/0403409), while its gaps are usually too narrow, and its spin splittings have had only one test against measurement (Sakano et al., arXiv:1205.3005)."}, "notes": ["The bands, and so the gap, were made self-consistent with spin–orbit coupling, with no atom moved.", "The remaining notes are on the crystal's structure and ground state.", "The gap in r²SCAN+rVV10 is typically 20 to 30% too narrow, by our tests.", "With spin–orbit coupling a gap in r²SCAN+rVV10 is usually too narrow, so it needn't be nearer the real one than the gap without."], "structure": {"cell": {"a": 5.791, "c": 11.837}, "sites": [["Mg", "2a", 0, 0, 0], ["Hg", "2b", 0, 0, 0.5], ["Zn", "4d", 0, 0.5, 0.25], ["Se", "8i", 0.2421, 0.2421, 0.1353]], "relaxed_in": "r²SCAN+rVV10", "starting_structure": "a calculated one from the Alexandria database"}, "values": {"r²SCAN_gap_without_the_coupling_eV": 1.49, "r²SCAN_gap_with_the_coupling_eV": 1.38, "valence_top_at": "Γ", "conduction_bottom_at": "Γ", "valence_split_off_energy_eV": 0.34, "valence_spin_splitting_meV": 0, "valence_spin_splitting_coefficient_α_eV_Å": "under 0.05", "conduction_spin_splitting_meV": 0, "conduction_spin_splitting_coefficient_α_eV_Å": 0.06}, "ground_state": {"method": "r²SCAN+rVV10", "program": "dft", "energy_above_hull_meV_per_atom": 29, "magnetic_order": "none"}, "notes_on_the_results": {"notes": ["Without the coupling, the valence edge at Γ has three levels within 98 meV. With it, the second pair of levels there lies 56 meV lower than the first, and the third 382 meV lower. That fits one threefold level which the crystal field has split, with a split-off energy of 344 meV, though the levels' orbitals weren't examined.", "Without the coupling, the conduction edge isn't a threefold level that lies clear of the other bands, so it gets no split-off energy.", "Spins at the valence edge: the band's two branches lie within 1 meV of each other. Near Γ they have no splitting that is linear in k, or one with a coefficient under 0.05 eV Å.", "Spins at the conduction edge: the band's two branches lie within 1 meV of each other. Near Γ they part by 2αk, with a linear coefficient α of 0.06 eV Å across [0 0 1] and next to nothing along it. The spins turn the opposite way to k as k goes round the point, in Dresselhaus's pattern. Their component along any one axis makes up at most 50% of their squared length, with each direction of k weighted by its splitting squared."]}, "run_times": {"this_property": ["r²SCAN single point, 2 runs (8 atoms): 4 s (75 k-points) and 11 s (200 k-points) on 4 vCPUs (AMD EPYC).", "r²SCAN single point with band energies, 2 runs (8 atoms, 75 k-points): 6 s (bands at 3 k-points) and 12 s (bands at 49 k-points) on 4 vCPUs (AMD EPYC).", "r²SCAN+SOC single point with band energies (8 atoms, 75 k-points, with a search for the band edges): 40 s on 16 vCPUs (AMD EPYC).", "Together these used 13 vCPU-minutes."]}}